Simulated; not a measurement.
{"formula": "Ba2ScBi2", "space_group": "Ibam", "property": "magnetic ground state among collinear orders", "method": {"name": "r²SCAN+rVV10", "program": "dft", "known_error": "On metals with no moment on V to Ni or in an f shell in our tests, it told rightly whether a magnet has a net moment or is an antiferromagnet in 4 of 7, gave moments to 7 of 18 that have no magnetic order, and made weak magnets' moments several times too large. Its competing phases and elements may have used any of our builds. Put on one zero, their energies agreed within 0.13 meV per atom in nine of ten, but about one magnetic run in fifty ended in another state."}, "notes": ["The moments are spins alone, and a site's is that within a sphere whose radius is about 0.4 of its atom's shortest bond.", "The values with spin–orbit coupling rest on a further run, with no atom moved and the spins started along c. All the others leave it out.", "r²SCAN+rVV10 can give a metal moments that are too large, or that the real one lacks, and can choose the wrong order."], "caution": "Some of these results are doubtful; see the notes after them.", "values": {"magnetic_order": "antiferromagnetic", "kind_of_order_is_decided_in_this_method": false, "net_moment_μB_per_formula_unit": 0.0, "site_moments_μB": {"Ba": [0.04, -0.04], "Sc": [0.51, -0.51]}, "with_spin_orbit": {"sizes_of_spin_moments_μB": {"Sc": 0.51}}, "without_it_on_the_same_k_points": {"sizes_of_spin_moments_μB": {"Sc": 0.5}}, "list_of_orders": [{"order": "the ground state's order (spins opposed in none of the Sc–Sc pairs at 3.54 Å, none at 7.70 Å and all at 8.27 Å)", "energy_meV_per_magnetic_atom": -3.6}, {"order": "spins opposed in none of the Sc–Sc pairs at 3.54 Å, all at 7.70 Å and half at 8.27 Å", "energy_meV_per_magnetic_atom": -0.8}, {"order": "parallel spins", "energy_meV_per_magnetic_atom": 0}, {"order": "spins opposed in half of the Sc–Sc pairs at 3.54 Å, all at 7.70 Å and half at 8.27 Å (0.3 μB on Sc)", "energy_meV_per_magnetic_atom": 50}]}, "structure": {"cell": {"a": 7.707, "b": 14.613, "c": 7.085}, "sites": [["Ba", "8j", 0.1814, 0.3553, 0], ["Sc", "4a", 0, 0, 0.25], ["Bi", "8j", 0.2203, 0.1131, 0]], "relaxed_in": "r²SCAN+rVV10", "starting_structure": "a calculated one from the Alexandria database"}, "ground_state": {"method": "r²SCAN+rVV10", "program": "dft", "energy_above_hull_meV_per_atom": 38}, "notes_on_the_results": {"notes": ["By their coarse meshes of k-points, the list's energies can be several meV off.", "The magnetic order is undecided, since the lowest states are too close to rank with confidence. One of them has a net moment of 1.0 μB per formula unit, and the values are for another. Spins are parallel out to 7.71 Å, and opposed in all of the Sc–Sc pairs at 8.26 Å and in none at 8.48 Å. The spins form alternating (010) layers, 7.3 Å apart.", "This is the lowest state found from nine collinear starts. The list's distances and energies, per Sc, are from rougher runs with fewer k-points, on the structure relaxed from parallel spins. With the two compared states relaxed and with the full k-points, this state lies 3.1 meV per Sc below parallel spins. The list leaves out further states, from +51 up."]}}